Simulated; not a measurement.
{"material": "amorphous Ge₃₅Sb₅Te₆₀", "family": "selector and phase-change alloys", "design": {"base": "Te", "second": "Sb", "second_percent": 5, "third": "Ge", "third_percent": 35, "fourth": null, "fourth_percent": 0}, "nominal_atomic_percent": {"Ge": 35.0, "Sb": 5.0, "Te": 60.0}, "method": "One cell of this glass, which learned potentials quenched from the melt and DFT then relaxed. One cell's values scatter about the glass's. The melts were cooled under a load, which was chosen to bring six trial glasses near their measured densities. So fast a quench leaves more disorder than a real glass has, and the composition may really crystallise or unmix. VASP then calculated the cells in r²SCAN+rVV10 at one k-point, without spin. A cell counts as relaxed if no force is over 0.15 eV/Å. A learned potential proposes how the ions follow a strain or a field, and directions in which it slides are pinned. That can leave one cell's modulus a fifth too high. The moduli are Voigt's averages, an upper bound. Neighbours are counted within 0.4 Å of the sum of their covalent radii but not across four-membered rings, and their means are over the atoms. The mean bond length averages each kind of bond's median. The formation energy is from the elements' crystals and molecules, whose runs had their own cutoff and k-meshes, with no correction. The electrons' responses are plain r²SCAN's. The spectrum is of independent electrons on a finer mesh, with the empty bands raised by HSE06's shift. Tauc's line is fitted where α is 100,000 to 400,000 per cm. The index is at 1550 nm, from that spectrum alone. The index leaves out the defects' absorption, below the Tauc gap or under 0.25 eV in r²SCAN. A nearly gapless cell's index can be a fifth from the others'.", "check_against_measurements": {"summary": "Against measurements on chalcogenide films and glasses, this method's mean error, and its root-mean-square error in a change, were: density 3% low and 4% (32 cases, and 1 with no value); Young's modulus 14% low and 20% (32 cases); index 7% high and 11% (18 cases); dielectric constant κ 4% high and 24% (8 cases, and 2 with no value); Tauc gap 22% low and 29% (27 cases). Over amorphous materials of all sorts, they were 1% high and 2% for 50 bond lengths, and 1% high and 13% for 53 coordination numbers. Between like materials the Tauc gap did no better than predicting no change. There were too few cases to judge dielectric constant κ. No formation energy or thermal conductivity was compared.", "properties": {"density": {"bar": "met", "least_change_taken_as_resolved": "10%"}, "Young's modulus": {"bar": "missed, with an error in a change of 20%, against a bar of 13% and 44% for predicting no change", "least_change_taken_as_resolved": "22%"}, "refractive index": {"bar": "missed, with an error in a change of 11%, against a bar of 3.5% and 22% for predicting no change", "least_change_taken_as_resolved": "13%"}, "mean bond length": {"bar": "missed, with an error in a change of 2.7% among films, against a bar of 2% and 22% for predicting no change", "least_change_taken_as_resolved": "4%"}, "mean coordination number": {"bar": "missed, with an error in a change of 13% (15% among films), against a bar of 10% and 69% for predicting no change", "least_change_taken_as_resolved": "17%"}}, "failed": {"Tauc gap, between like materials": "an error in a change of 29%, against a bar of 9% and 24% for predicting no change"}}, "atoms_in_the_cell": {"Ge": 35, "Sb": 6, "Te": 60}, "density_g_per_cm3": 5.464, "youngs_modulus_gpa": 21.303, "mean_coordination": 2.772, "mean_bond_length_angstrom": 2.746, "formation_energy_ev_per_atom": 0.052, "bulk_modulus_gpa": 18.661, "shear_modulus_gpa": 8.132, "failures": [], "structure_from_the_learned_potential": {"cubic_cell_side_angstrom": 14.811, "positions_angstrom": {"Ge": [[3.208, 0.43, 10.628], [4.328, 7.571, 4.843], [12.459, 6.61, 5.722], [9.524, 7.528, 13.686], [5.241, 6.846, 9.4], [2.576, 9.141, 13.553], [9.694, 3.688, 6.189], [0.757, 12.0, 11.09], [3.144, 3.625, 9.098], [6.506, 11.989, 7.759], [6.878, 8.507, 7.018], [10.591, 6.693, 2.57], [13.027, 4.359, 4.985], [6.884, 1.561, 6.914], [3.143, 0.661, 4.767], [4.618, 8.9, 1.143], [13.097, 3.971, 0.545], [13.974, 8.932, 11.935], [1.127, 6.983, 3.573], [0.964, 3.386, 2.462], [0.791, 0.306, 8.091], [3.43, 11.571, 13.791], [9.135, 0.013, 4.668], [0.117, 12.076, 13.702], [6.169, 6.102, 12.95], [14.21, 2.593, 10.857], [13.396, 13.404, 5.51], [12.205, 12.365, 2.171], [3.363, 4.116, 11.646], [9.265, 0.486, 1.282], [5.202, 9.518, 3.566], [7.618, 9.628, 10.866], [5.099, 3.622, 3.584], [9.378, 11.474, 4.453], [13.37, 11.952, 8.483]], "Sb": [[1.323, 1.373, 14.012], [11.99, 4.933, 12.639], [10.311, 0.093, 12.136], [14.418, 9.805, 5.74], [7.926, 3.623, 14.021], [6.479, 14.468, 13.513]], "Te": [[13.124, 7.941, 3.611], [14.082, 1.597, 1.604], [7.527, 7.709, 0.549], [11.788, 7.247, 0.081], [3.874, 5.967, 2.837], [6.957, 12.221, 10.698], [9.089, 13.288, 14.193], [6.671, 1.396, 0.968], [0.039, 9.502, 14.577], [9.237, 5.545, 11.988], [12.944, 14.52, 8.661], [9.63, 12.856, 10.16], [14.482, 12.048, 3.37], [13.802, 7.645, 7.643], [1.937, 13.26, 0.388], [10.44, 2.366, 14.464], [14.745, 0.195, 11.791], [0.471, 0.788, 5.439], [11.846, 11.031, 6.552], [0.408, 4.004, 12.775], [5.705, 11.317, 0.152], [2.626, 6.233, 9.402], [11.575, 4.145, 2.815], [5.759, 0.482, 9.347], [4.172, 2.887, 6.061], [6.01, 6.136, 6.331], [5.804, 13.382, 5.245], [9.858, 6.324, 5.795], [8.076, 5.292, 1.75], [12.733, 11.063, 10.891], [4.069, 1.649, 12.854], [3.652, 5.678, 13.745], [8.789, 8.547, 8.784], [12.634, 13.148, 14.493], [2.069, 7.808, 6.088], [7.726, 13.197, 3.073], [0.535, 5.513, 1.03], [3.205, 2.06, 2.279], [11.999, 2.477, 6.424], [0.48, 3.048, 8.543], [3.795, 11.668, 4.061], [11.589, 14.556, 3.649], [11.686, 2.987, 10.458], [0.805, 4.39, 4.898], [9.094, 14.355, 7.17], [5.421, 8.484, 11.764], [9.638, 9.8, 12.511], [4.846, 9.847, 7.794], [3.615, 12.59, 11.334], [7.704, 9.296, 4.54], [8.291, 2.52, 4.22], [0.977, 11.609, 7.674], [10.438, 10.494, 2.173], [7.856, 1.499, 11.682], [5.929, 4.482, 10.639], [2.206, 9.624, 2.241], [1.579, 9.371, 10.974], [12.942, 6.807, 10.742], [8.176, 3.553, 8.255], [4.226, 13.496, 7.823]]}}, "structure_relaxed_by_dft": {"cubic_cell_side_angstrom": 14.92, "positions_angstrom": {"Ge": [[3.185, 0.544, 10.655], [4.341, 7.756, 4.868], [12.517, 6.667, 5.767], [9.473, 7.589, 13.785], [5.234, 6.786, 9.412], [2.506, 9.224, 13.714], [9.734, 3.695, 6.16], [0.969, 11.953, 10.843], [3.078, 3.502, 9.216], [6.584, 12.073, 7.673], [7.016, 8.582, 7.002], [10.586, 6.7, 2.554], [13.131, 4.433, 5.011], [6.833, 1.6, 6.993], [3.216, 0.733, 5.047], [4.505, 9.078, 1.084], [13.451, 3.86, 0.441], [14.128, 9.033, 11.989], [1.136, 7.063, 3.586], [1.089, 3.408, 2.679], [0.764, 0.217, 8.218], [3.376, 11.67, 13.785], [9.173, 0.056, 4.676], [14.902, 12.274, 13.64], [6.288, 6.082, 12.913], [14.364, 2.54, 11.065], [13.384, 13.604, 5.541], [12.279, 12.549, 2.211], [3.397, 4.107, 11.799], [9.298, 0.438, 1.291], [5.211, 9.704, 3.522], [7.613, 9.672, 10.884], [5.102, 3.815, 3.943], [9.444, 11.542, 4.453], [13.38, 12.043, 8.609]], "Sb": [[1.514, 1.33, 14.228], [11.984, 5.03, 12.882], [10.489, 0.118, 12.304], [14.403, 9.902, 5.796], [8.051, 3.471, 13.991], [6.608, 14.413, 13.546]], "Te": [[13.262, 8.098, 3.684], [14.367, 1.58, 1.779], [7.428, 7.605, 0.498], [11.732, 7.395, 0.081], [3.97, 6.074, 2.873], [7.124, 12.29, 10.705], [9.201, 13.355, 14.286], [6.708, 1.318, 0.857], [14.841, 9.611, 14.606], [9.28, 5.572, 12.06], [13.028, 14.63, 8.777], [9.785, 12.989, 10.23], [14.536, 12.201, 3.448], [13.705, 7.8, 7.736], [1.888, 13.263, 0.362], [10.584, 2.346, 14.626], [0.084, 0.14, 12.009], [0.516, 0.78, 5.547], [11.866, 11.245, 6.573], [0.517, 3.905, 12.99], [5.698, 11.448, 0.009], [2.616, 6.127, 9.374], [11.788, 4.229, 2.759], [5.719, 0.486, 9.359], [4.134, 2.974, 6.421], [5.999, 6.25, 6.348], [5.795, 13.479, 5.208], [9.916, 6.329, 5.833], [8.29, 5.28, 1.729], [12.65, 10.987, 10.938], [4.206, 1.612, 12.91], [3.832, 5.776, 13.86], [8.872, 8.578, 8.843], [12.804, 13.589, 14.778], [2.05, 7.974, 6.077], [7.781, 13.278, 3.082], [0.728, 5.404, 1.039], [3.359, 2.13, 2.518], [12.072, 2.504, 6.391], [0.38, 2.938, 8.66], [3.738, 11.869, 4.019], [11.642, 14.778, 3.605], [11.838, 3.007, 10.687], [0.818, 4.569, 5.068], [9.093, 14.492, 7.165], [5.476, 8.474, 11.84], [9.61, 9.842, 12.567], [4.954, 9.898, 7.775], [3.61, 12.728, 11.336], [7.734, 9.347, 4.476], [8.315, 2.534, 4.143], [0.946, 11.67, 7.912], [10.563, 10.627, 2.157], [8.011, 1.432, 11.746], [5.904, 4.393, 10.639], [2.111, 9.736, 2.225], [1.663, 9.318, 11.047], [13.218, 6.772, 11.019], [8.207, 3.612, 8.24], [4.262, 13.572, 7.84]]}}, "run_times": ["melt and quench on a learned NEP in LAMMPS, and an anneal on PET-MAD-S 1.6, 6 runs (99 to 101 atoms): 731 to 1,443 s each on 4 vCPUs (AMD EPYC, Intel Xeon).", "r²SCAN+rVV10 relaxation in VASP, 5 runs (99 to 101 atoms): 527 to 1,709 s each on 16 vCPUs (AMD EPYC, Intel Xeon).", "r²SCAN response to a field in VASP, with no result, 2 runs: 51 to 111 s each on 16 vCPUs (AMD EPYC, Intel Xeon).", "r²SCAN+rVV10 elastic constants in VASP, 4 runs (99 to 101 atoms): 771 to 1,765 s each on 16 vCPUs (AMD EPYC, Intel Xeon).", "HSE06 levels in VASP, 3 runs (99 to 101 atoms): 145 to 237 s each on 16 vCPUs (AMD EPYC, Intel Xeon).", "r²SCAN optical spectrum in VASP, 3 runs (99 to 101 atoms): 386 to 630 s each on 16 vCPUs (AMD EPYC, Intel Xeon).", "r²SCAN+rVV10 elastic constants in VASP, with no result: 345 s on 16 vCPUs (AMD EPYC).", "r²SCAN response to a field in VASP (101 atoms): 2,543 s on 16 vCPUs (Intel Xeon).", "r²SCAN+rVV10 force constants in VASP (101 atoms): 845 s on 16 vCPUs (AMD EPYC)."]}